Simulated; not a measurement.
{"formula": "Sr5P8", "space_group": "C2/m", "property": "point defect", "of": {"defect": "Ge on P's site", "site": ["P", "4i", 0.4481, 0, 0.3393]}, "method": {"name": "HSE06 supercell at one k-point, with the atoms held where r²SCAN+rVV10 left them after a search in PBEsol, and corrected for its size", "program": "VASP 6.6.1, with our DFT code for the band gap and the permittivities, and pydefect 0.10.1 for the correction"}, "notes": ["Only the nearest neighbours are listed, so longer bonds may be left out.", "The remaining notes are on the crystal's structure and ground state.", "The gap in r²SCAN+rVV10 is typically 20 to 30% too narrow, by our tests."], "caution": "Some of these results are doubtful; see the notes after them.", "structure": {"cell": {"a": 7.219, "b": 12.406, "c": 7.826, "beta": 108.19}, "sites": [["Sr", "2a", 0, 0, 0], ["Sr", "4g", 0, 0.3234, 0], ["Sr", "4h", 0, 0.1651, 0.5], ["P", "4i", 0.2891, 0, 0.7391], ["P", "4i", 0.4481, 0, 0.3393], ["P", "8j", 0.2245, 0.3527, 0.7352]], "relaxed_in": "r²SCAN+rVV10", "starting_structure": "a calculated one, made by putting other elements into a structure from the Materials Project or the Crystallography Open Database and relaxing it with the learned potential PET-OMat"}, "values": {"host_band_gap_eV": 1.87, "stable_charges": null, "transition_levels": [{"charges": "+1/-1", "above_valence_band_eV": null, "below_conduction_band_eV": null}]}, "ground_state": {"method": "r²SCAN+rVV10", "program": "our DFT code", "energy_above_hull_meV_per_atom": 5, "magnetic_order": "none"}, "notes_on_the_results": {"notes": ["Charges from +1 to −1 were calculated, in a supercell of 52 atoms whose images lie 11.4 Å apart. There, at one mean-value k-point, away from Γ, VASP relaxed eleven defect structures with PBEsol, and then, with r²SCAN+rVV10, the best at each charge that the defect held. A relaxation stops, often at its first step in the second functional, once it is predicted to gain under 4 meV more in the first or 8 meV in the second, and that gain is counted. One that runs out of steps may have up to 50 meV left. The size correction (after Kumagai and Oba) uses a static permittivity of 14 to 23 by axis. Of three sites it is on the one that is lowest at a charge of −1, by 1.74 and 1.74 eV in PBEsol. Its other charges were started only there, and on another site its levels may differ.", "VASP then ran HSE06 on two of the defect's structures and on the perfect cell, with the atoms held. Those are the states that were stable in r²SCAN or might become so, and the hybrid hasn't tested any other charge. The valence-band top is the perfect cell's highest level, moved by r²SCAN's step from its k-point to the true top, and the gap of 1.9 eV is HSE06's by our DFT code.", "As the Fermi level rises through the gap, the defect's charge seems to go from +1 to −1. (+1/−1) isn't settled: at a charge of 0, the search for a trapped hole found only one that has at most a quarter of its orbital on any one atom, and whose depth this method can't give. Whatever that state's energy, the charges +1 and −1 cross 0.19 eV above the valence-band top and 1.68 eV below the conduction-band bottom, so the acceptor level is at least that deep. The charge of +1 may not be stable at all, since the state at a charge of 0 may lie lower.", "Counting from the valence-band top, the study from r²SCAN+rVV10's energies, in the same gap, has (+1/−1) unsettled at 0.24 eV.", "At a charge of −1, it has 4 P at 2.33 to 2.44 Å, where P had 4 P at 2.17 to 2.39 Å. At a charge of +1, it has 3 P at 2.25 to 2.28 Å, where P had 4 P at 2.17 to 2.39 Å (of which 1 P is now 3.23 Å away), and lies 0.4 Å off the site."], "on_the_method": {"known_error": "Only two deep acceptors' levels were checked, which were 0.06 and 0.13 eV deeper than measured."}}, "run_times": {"this_property": ["Our DFT code, r²SCAN single point, 2 runs (13 atoms): 5 s (30 k-points) and 23 s (120 k-points) on 4 vCPUs (AMD EPYC).", "Our DFT code, r²SCAN single point with band energies, 2 runs (13 atoms, 30 k-points): 6 s (bands at 46 k-points) and 10 s (bands at 78 k-points) on 16 vCPUs (AMD EPYC).", "Our DFT code, r²SCAN single point with band energies, 2 runs (13 atoms, 30 k-points): 13 s (bands at 10 k-points) and 14 s (bands at 30 k-points) on 4 vCPUs (AMD EPYC).", "Our DFT code, HSE06 single point with band energies (13 atoms, 48 k-points, bands at 6 k-points): 2.8 min on 16 vCPUs (AMD EPYC).", "Our DFT code, r²SCAN single point with band energies (13 atoms, 63 k-points, bands at 4 k-points): 12 s on 4 vCPUs (Intel Xeon).", "Our DFT code, r²SCAN DFPT Γ-point phonons, permittivity and Born charges with their ground state (13 atoms, 84 k-points, further k-points of its own for the field's response): 74 s on 16 vCPUs (AMD EPYC).", "pydefect, finite-size charge corrections, 19 runs: 2 to 3 s each on 4 vCPUs, summing to 41 s.", "Its runs, timed or not, include those on the perfect crystal, and the semilocal search for the defect's structures."]}}